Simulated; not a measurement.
{"material": "amorphous In₆₃Sn₃₇ oxide", "family": "amorphous oxide semiconductors", "design": {"base": "Sn", "second": "In", "second_percent": 63, "third": null, "third_percent": 0, "fourth": null, "fourth_percent": 0}, "nominal_atomic_percent": {"In": 23.46, "O": 62.76, "Sn": 13.78}, "method": "One cell of this glass, which learned potentials quenched from the melt and DFT then relaxed. One cell's values scatter about the glass's. Springs kept the hot anions from pairing. So fast a quench leaves more disorder than a real glass has, and the composition may really crystallise or unmix. VASP then calculated the cells in r²SCAN+rVV10 at one k-point, without spin. A cell counts as relaxed if no force is over 0.15 eV/Å. A learned potential proposes how the ions follow a strain or a field, and directions in which it slides are pinned. That can leave one cell's modulus a fifth too high. The moduli are Voigt's averages, an upper bound. Neighbours are counted within 1.32 times the cation's usual distance to its three nearest anions, and their means are over the cations. The mean bond length averages each kind of bond's median. The formation energy is from the elements' crystals and molecules, whose runs had their own cutoff and k-meshes, with no correction. The electrons' responses are plain r²SCAN's. The spectrum is of independent electrons on a finer mesh, with the empty bands raised by HSE06's shift. Tauc's line is fitted where α is 30,000 to 200,000 per cm, and no gap is given where it ends well below the cells' lowest transitions. The index is at 633 nm, from ε∞ in a finite field, with that spectrum's dispersion.", "check_against_measurements": {"summary": "Against measurements on dense films and bulk glasses of oxides and oxynitrides, this method's mean error, and its root-mean-square error in a change, were: density 1% low and 5% (45 cases); Young's modulus 18% low and 21% (29 cases); index 1% high and 3% (34 cases); dielectric constant κ 3% low and 37% (76 cases); Tauc gap 13% low and 23% (31 cases, and 1 with no value). Over amorphous materials of all sorts, they were 1% high and 2% for 50 bond lengths, and 1% high and 13% for 53 coordination numbers. No formation energy or thermal conductivity was compared.", "properties": {"density": {"bar": "met", "least_change_taken_as_resolved": "12%"}, "Young's modulus": {"bar": "missed, with an error in a change of 21% (23% among films), against a bar of 11% and 64% for predicting no change", "least_change_taken_as_resolved": "26%"}, "refractive index": {"bar": "missed, with an error in a change of 4.1% among films, against a bar of 3.5% and 19% for predicting no change", "least_change_taken_as_resolved": "7%"}, "dielectric constant κ": {"bar": "missed, with an error in a change of 37% (45% among films), against a bar of 15% and 90% for predicting no change", "least_change_taken_as_resolved": "57%"}, "mean bond length": {"bar": "missed, with an error in a change of 2.7% among films, against a bar of 2% and 22% for predicting no change", "least_change_taken_as_resolved": "4%"}, "mean coordination number": {"bar": "missed, with an error in a change of 13% (15% among films), against a bar of 10% and 69% for predicting no change", "least_change_taken_as_resolved": "17%"}}}, "atoms_in_the_cell": {"In": 24, "O": 64, "Sn": 14}, "density_g_per_cm3": 6.612, "youngs_modulus_gpa": 117.324, "mean_coordination": 5.711, "mean_bond_length_angstrom": 2.117, "formation_energy_ev_per_atom": -1.764, "bulk_modulus_gpa": 110.655, "shear_modulus_gpa": 44.331, "failures": [], "structure_from_the_learned_potential": {"cubic_cell_side_angstrom": 11.101, "positions_angstrom": {"In": [[10.375, 7.788, 4.799], [8.049, 10.015, 4.538], [1.717, 6.508, 3.275], [0.386, 2.471, 8.898], [6.788, 6.257, 3.896], [2.393, 8.263, 0.009], [5.717, 0.727, 3.665], [5.619, 2.692, 0.931], [2.407, 10.913, 9.112], [0.387, 1.568, 3.548], [1.822, 5.308, 9.363], [1.192, 4.56, 6.244], [8.587, 8.832, 7.54], [9.768, 11.085, 9.563], [7.567, 2.764, 9.529], [9.271, 5.613, 8.013], [7.626, 8.805, 10.612], [6.389, 3.984, 6.376], [0.606, 3.814, 1.246], [6.268, 6.09, 8.871], [3.223, 3.661, 3.463], [4.346, 5.904, 1.105], [5.106, 11.012, 10.46], [4.998, 8.892, 2.191]], "O": [[3.145, 7.624, 1.86], [5.748, 9.223, 0.253], [8.976, 10.334, 0.407], [3.591, 10.193, 3.107], [9.358, 1.901, 10.351], [7.981, 7.457, 8.988], [5.423, 5.301, 5.112], [10.627, 3.431, 2.962], [2.02, 6.355, 7.41], [10.233, 7.255, 7.047], [10.818, 6.439, 2.482], [6.971, 1.729, 2.405], [7.402, 5.618, 7.125], [7.618, 3.327, 0.571], [1.42, 9.293, 6.513], [2.8, 5.425, 4.909], [9.821, 0.851, 2.256], [1.621, 0.209, 4.891], [1.194, 8.31, 4.064], [9.683, 9.612, 5.835], [7.428, 2.55, 7.47], [7.944, 10.19, 9.008], [4.779, 4.135, 2.106], [5.496, 3.45, 9.949], [3.64, 1.421, 9.758], [8.11, 4.82, 9.573], [6.39, 9.917, 3.334], [0.654, 0.657, 9.937], [2.254, 3.639, 8.059], [4.587, 2.322, 6.828], [1.71, 0.952, 7.395], [10.648, 9.666, 8.257], [2.213, 4.931, 2.073], [3.144, 6.348, 10.529], [4.611, 0.917, 1.394], [6.937, 9.093, 6.209], [9.984, 1.186, 7.633], [2.148, 8.829, 9.142], [10.772, 4.149, 7.717], [1.242, 3.634, 10.448], [9.458, 9.076, 3.246], [0.309, 8.655, 0.634], [10.286, 1.065, 5.133], [8.599, 7.282, 0.615], [8.656, 6.605, 4.642], [8.501, 3.701, 5.149], [4.066, 10.684, 5.794], [3.035, 10.276, 0.116], [0.211, 6.727, 9.656], [4.545, 10.305, 8.544], [1.008, 10.786, 2.396], [0.061, 5.649, 4.867], [7.96, 5.1, 2.559], [3.995, 8.128, 5.455], [7.372, 0.784, 5.168], [4.151, 1.918, 4.178], [1.95, 2.182, 2.177], [10.041, 4.935, 0.397], [6.134, 6.035, 10.99], [4.974, 7.438, 7.755], [1.801, 2.885, 5.059], [5.622, 6.992, 2.478], [6.782, 1.104, 10.733], [4.747, 4.847, 7.754]], "Sn": [[3.066, 1.424, 5.852], [7.952, 5.289, 0.514], [3.998, 6.265, 6.371], [8.351, 1.372, 1.02], [8.746, 1.931, 6.073], [2.737, 0.364, 1.707], [2.613, 9.515, 4.792], [10.401, 10.021, 1.811], [10.533, 6.862, 0.521], [0.116, 10.927, 6.528], [5.09, 9.294, 6.936], [0.772, 8.006, 7.997], [9.574, 4.922, 3.787], [4.093, 3.003, 8.624]]}}, "structure_relaxed_by_dft": {"cubic_cell_side_angstrom": 11.097, "positions_angstrom": {"In": [[10.377, 7.789, 4.804], [8.046, 10.01, 4.534], [1.726, 6.515, 3.268], [0.387, 2.465, 8.894], [6.79, 6.248, 3.912], [2.395, 8.257, 0.003], [5.713, 0.733, 3.668], [5.621, 2.696, 0.936], [2.402, 10.906, 9.114], [0.387, 1.57, 3.549], [1.833, 5.308, 9.356], [1.186, 4.556, 6.236], [8.584, 8.82, 7.538], [9.759, 11.078, 9.564], [7.573, 2.771, 9.526], [9.237, 5.582, 7.959], [7.615, 8.792, 10.604], [6.335, 3.951, 6.372], [0.615, 3.801, 1.238], [6.248, 6.083, 8.875], [3.224, 3.667, 3.464], [4.356, 5.904, 1.117], [5.114, 11.014, 10.45], [4.998, 8.89, 2.193]], "O": [[3.146, 7.63, 1.855], [5.748, 9.229, 0.256], [8.968, 10.324, 0.41], [3.593, 10.197, 3.109], [9.372, 1.907, 10.358], [7.953, 7.449, 8.975], [5.399, 5.293, 5.106], [10.632, 3.433, 2.96], [2.017, 6.357, 7.401], [10.22, 7.241, 7.053], [10.824, 6.44, 2.48], [6.979, 1.719, 2.411], [7.358, 5.584, 7.112], [7.623, 3.329, 0.581], [1.404, 9.281, 6.502], [2.792, 5.423, 4.903], [9.82, 0.854, 2.259], [1.617, 0.209, 4.885], [1.191, 8.316, 4.05], [9.677, 9.616, 5.836], [7.42, 2.546, 7.47], [7.934, 10.183, 8.998], [4.785, 4.133, 2.116], [5.49, 3.46, 9.948], [3.637, 1.424, 9.753], [8.121, 4.819, 9.565], [6.395, 9.922, 3.323], [0.653, 0.652, 9.941], [2.24, 3.627, 8.045], [4.589, 2.328, 6.831], [1.703, 0.948, 7.394], [10.646, 9.657, 8.264], [2.213, 4.932, 2.068], [3.16, 6.335, 10.527], [4.616, 0.917, 1.397], [6.934, 9.089, 6.201], [9.97, 1.181, 7.638], [2.155, 8.822, 9.133], [10.751, 4.129, 7.695], [1.253, 3.631, 10.436], [9.461, 9.072, 3.249], [0.312, 8.657, 0.634], [10.281, 1.067, 5.135], [8.61, 7.283, 0.601], [8.657, 6.609, 4.654], [8.526, 3.706, 5.155], [4.065, 10.686, 5.796], [3.036, 10.272, 0.113], [0.24, 6.733, 9.667], [4.545, 10.3, 8.542], [1.009, 10.784, 2.388], [0.063, 5.656, 4.867], [7.97, 5.112, 2.561], [3.987, 8.127, 5.447], [7.37, 0.787, 5.17], [4.152, 1.928, 4.185], [1.959, 2.185, 2.173], [10.047, 4.931, 0.399], [6.137, 6.036, 10.999], [4.976, 7.44, 7.742], [1.793, 2.881, 5.055], [5.619, 6.991, 2.5], [6.792, 1.105, 10.727], [4.711, 4.853, 7.76]], "Sn": [[3.061, 1.424, 5.849], [7.96, 5.291, 0.512], [3.984, 6.268, 6.364], [8.354, 1.376, 1.02], [8.743, 1.935, 6.074], [2.741, 0.363, 1.704], [2.609, 9.513, 4.787], [10.396, 10.018, 1.811], [10.542, 6.858, 0.524], [0.111, 10.923, 6.527], [5.093, 9.297, 6.931], [0.768, 8.0, 7.998], [9.58, 4.925, 3.787], [4.082, 3.009, 8.63]]}}, "run_times": ["melt and quench on the learned potential PET-MAD-S 1.6 (with VASP's single points, to correct its pressure), 6 runs (102 atoms): 3,323 to 5,258 s each on 16 vCPUs (AMD EPYC, Intel Xeon).", "r²SCAN+rVV10 relaxation in VASP, 6 runs (102 atoms): 1,134 to 2,876 s each on 16 vCPUs (AMD EPYC, Intel Xeon).", "r²SCAN response to a field in VASP, 4 runs (102 atoms): 2,427 to 4,080 s each on 16 vCPUs (AMD EPYC).", "r²SCAN+rVV10 force constants in VASP, 4 runs (102 atoms): 1,032 to 1,417 s each on 16 vCPUs (AMD EPYC).", "r²SCAN+rVV10 elastic constants in VASP, 6 runs (102 atoms): 1,369 to 2,360 s each on 16 vCPUs (AMD EPYC).", "HSE06 levels in VASP, 4 runs (102 atoms): 212 to 385 s each on 16 vCPUs (AMD EPYC, Intel Xeon).", "r²SCAN optical spectrum in VASP, 4 runs (102 atoms): 1,621 to 2,155 s each on 16 vCPUs (AMD EPYC)."]}